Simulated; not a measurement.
{"formula": "BiInTeS2", "space_group": "P2_1/m", "property": "point defect", "of": {"defect": "S vacancy", "site": ["S", "2e", 0.9015, 0.25, 0.5711]}, "method": {"name": "HSE06 supercell at one k-point, with the atoms held where r²SCAN+rVV10 left them after a search in PBEsol, and corrected for its size", "program": "VASP 6.6.1, with our DFT code for the band gap and the permittivities, and pydefect 0.10.1 for the correction", "known_error": "Seven anion vacancies' levels were 0.5 eV from measured ones on average."}, "notes": ["The remaining notes are on the crystal's structure and ground state.", "With spin–orbit coupling a gap in r²SCAN+rVV10 is usually too narrow, so it needn't be nearer the real one than the gap without."], "caution": "Some of these results are doubtful; see the notes after them.", "structure": {"cell": {"a": 6.748, "b": 5.321, "c": 7.947, "beta": 96.66}, "sites": [["Bi", "2e", 0.2416, 0.25, 0.4084], ["In", "2e", 0.1172, 0.25, 0.8619], ["Te", "2e", 0.4946, 0.25, 0.7628], ["S", "2e", 0.9015, 0.25, 0.5711], ["S", "2e", 0.9453, 0.25, 0.1215]], "relaxed_in": "r²SCAN+rVV10", "starting_structure": "a calculated one from the Alexandria database"}, "values": {"host_band_gap_eV": 1.61, "stable_charges": [2, 0], "further_charges_may_be_stable": true, "transition_levels": [{"charges": "+2/0", "above_valence_band_eV": 1.22, "below_conduction_band_eV": 0.39}]}, "ground_state": {"method": "r²SCAN+rVV10", "program": "our DFT code", "energy_above_hull_meV_per_atom": 110, "magnetic_order": "none"}, "notes_on_the_results": {"notes": ["Charges from +2 to 0 were calculated, in a supercell of 50 atoms whose images lie 11.0 Å apart. There, at one mean-value k-point, away from Γ, VASP relaxed eight defect structures with PBEsol, and then, with r²SCAN+rVV10, the best at each charge that the defect held. A relaxation stops, often at its first step in the second functional, once it is predicted to gain under 4 meV more in the first or 8 meV in the second, and that gain is counted. One that runs out of steps may have up to 50 meV left. The size correction (after Kumagai and Oba) uses a static permittivity of 20 to 109 by axis. Of two sites it is on the one that is lowest at a charge of +2, by 0.35 eV in PBEsol. Its other charges were started only there, and on another site its levels may differ.", "VASP then ran HSE06 on two of the defect's structures and on the perfect cell, with the atoms held. Those are the states that were stable in r²SCAN or might become so, and the hybrid hasn't tested any other charge. The valence-band top is the perfect cell's highest level, moved by r²SCAN's step from its k-point to the true top, and the gap of 1.6 eV is HSE06's by our DFT code. These values leave out spin–orbit coupling, which narrows the ground state's gap by 0.12 eV.", "As the Fermi level rises through the gap, the defect's charge goes from +2 to 0. (+2/0) lies 1.22 eV above the valence-band top and 0.39 eV below the conduction-band bottom. It takes more than one electron at once (negative U), and there the charge +1 lies 0.38 eV higher by a hydrogen-like estimate. No negative state was found to be stable in the gap.", "Counting from the valence-band top, the study from r²SCAN+rVV10's energies, in the same gap, has (+2/0) at 1.15 eV.", "At a charge of +2, its nearest In (at first 2.58 Å away) moves about 0.4 Å outwards, and its 3 nearest Bi (at first 2.76 to 2.84 Å away) move about 0.35 Å outwards. At a charge of 0, its nearest In (at first 2.58 Å away) moves about 0.8 Å inwards, and its 3 nearest Bi (at first 2.76 to 2.84 Å away) move by 0.2 to 0.5 Å outwards.", "No run was made at a negative charge, since the search stops where PBEsol shows no level of the defect's own for more electrons, so such a state isn't ruled out.", "The remaining notes are on the crystal's structure and ground state.", "Spin–orbit coupling narrows the gap in r²SCAN+rVV10 little, if at all. In our tests on such compounds of Pb, Bi or Po, that gap was typically 20 to 30% narrower than HSE06's, which may itself be too wide."]}, "run_times": {"this_property": ["Our DFT code, r²SCAN single point, 2 runs (10 atoms): 6 s (36 k-points) and 17 s (150 k-points) on 4 vCPUs (AMD EPYC).", "Our DFT code, r²SCAN single point with band energies (10 atoms, 36 k-points, bands at 97 k-points): 9 s on 16 vCPUs (AMD EPYC).", "Our DFT code, r²SCAN single point with band energies, 4 runs (10 atoms): from 9 s (36 k-points, bands at 10 k-points) to 22 s (36 k-points, bands at 67 k-points) on 4 vCPUs, summing to 55 s.", "Our DFT code, HSE06 single point with band energies (10 atoms, 75 k-points, bands at 9 k-points): 6.4 min on 16 vCPUs (AMD EPYC).", "Our DFT code, r²SCAN DFPT Γ-point phonons, permittivity and Born charges with their ground state (10 atoms, 60 k-points, 280-point k-mesh for the density and further k-points of its own for the field's response): 98 s on 16 vCPUs (AMD EPYC).", "Our DFT code, r²SCAN DFPT Γ-point phonons with their ground state (10 atoms, 210 k-points): 56 s on 16 vCPUs (AMD EPYC).", "pydefect, finite-size charge corrections, 7 runs: 2 s each on 4 vCPUs (AMD EPYC), summing to 14 s.", "Its runs, timed or not, include those on the perfect crystal, and the semilocal search for the defect's structures."]}}